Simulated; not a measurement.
{"formula": "NiRuF5", "space_group": "C2/c", "property": "lattice thermal conductivity", "of": {"temperature_K": 300}, "method": {"name": "harmonic phonons by finite displacements in r²SCAN+U", "program": "Our DFT code for the forces and phonopy 4.13 for the interpolation, with our own scripts for the force constants and sums", "known_error": "In our tests of r²SCAN, 11 of 136 crystals with a measured structure had an imaginary mode, and in 7 crystals whose lowest mode was at 20i to 73i cm⁻¹, VASP's lay within 9 cm⁻¹ of it."}, "notes": ["The remaining notes are on the crystal's structure and ground state.", "r²SCAN+U can choose the wrong magnetic order, or give one to a crystal that really has none."], "caution": "Some of these results are doubtful; see the notes after them.", "values": {"conductivity_W_per_m_K": null}, "structure": {"cell": {"a": 7.83, "b": 6.932, "c": 7.922, "beta": 116.93}, "sites": [["Ni", "4e", 0, 0.0954, 0.25], ["Ru", "4c", 0.25, 0.25, 0], ["F", "4e", 0, 0.7916, 0.25], ["F", "8f", 0.1097, 0.2862, 0.15], ["F", "8f", 0.2105, 0.0317, 0.4992]], "relaxed_in": "r²SCAN+U (U = 2.4 eV on Ni)", "starting_structure": "a calculated one from the Alexandria database"}, "ground_state": {"method": "r²SCAN+U", "program": "our DFT code", "energy_above_hull_meV_per_atom": 172, "magnetic_order": "antiferromagnetic", "kind_of_order_is_decided_in_this_method": false}, "notes_on_the_results": {"notes": ["No conductivity was calculated, since the Boltzmann equation needs every phonon to be real.", "There are imaginary modes at 5 of the 6 wavevectors that were calculated. The lowest calculated mode is 95i cm⁻¹ at Γ. It has 79% of its kinetic energy on F and 21% on Ni. F moves furthest. So the crystal would distort at 0 K, unless zero-point motion prevents it. Heat can make such a structure stable, which harmonic phonons can't show.", "The remaining notes are on the crystal's structure and ground state.", "The magnetic order is undecided, since the lowest states are too close to rank with confidence.", "The crystal has moments on Ru, which has no U, and in our tests on such compounds the gap in r²SCAN+U was typically a third of HSE06's.", "The ground state leaves out spin–orbit coupling, which is strong on Ru, and can change or remove the moments, and with them the order and any gap."]}, "run_times": {"this_property": ["Our DFT code, r²SCAN+U single point, 107 runs (spin-polarised): from 2.5 min (28 atoms, 144 k-points) to 27 min (56 atoms, 72 k-points) on 16 vCPUs (Intel Xeon), summing to 19 h.", "Our DFT code, PBEsol+U single point, 2 runs (28 atoms, 36 k-points, spin-polarised): 49 to 60 s each on 4 vCPUs (Intel Xeon).", "Our DFT code, PBEsol+U single point (28 atoms, 96 k-points, spin-polarised): 28 s on 16 vCPUs (Intel Xeon).", "Our DFT code, PBEsol+U search for the lowest filling of the orbitals (28 atoms, 8 k-points, spin-polarised, light settings): 6.0 min on 4 vCPUs (Intel Xeon).", "Our DFT code, PBEsol+U relaxation (28 atoms, 36 k-points, spin-polarised, 7 steps): 35 s on 16 vCPUs (Intel Xeon).", "Our DFT code, PBEsol+U single point with band energies, 2 runs (28 atoms, 96 k-points, spin-polarised): 30 s (bands at 27 k-points) and 41 s (bands at 73 k-points) on 16 vCPUs (Intel Xeon).", "Our DFT code, PBEsol+U DFPT permittivity and Born charges with their ground state (28 atoms, 40 k-points, 48-point k-mesh for the field's response in a reduced basis, spin-polarised): 16 min on 16 vCPUs (Intel Xeon).", "phonopy, phonon spectrum and thermal properties from given force constants (14 atoms): 7 s on 4 vCPUs (AMD EPYC).", "phonopy, phonon density of states from given force constants (14 atoms): 5 s on 4 vCPUs (AMD EPYC).", "Together these used 301 vCPU-hours."]}}